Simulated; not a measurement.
{"property": "XPS core-level shifts at a defect", "host": "4H-SiC", "formula": "SiC", "space_group": "P6_3mc", "defect": "B on a site of Si next to N on a site of C", "symbol": "B_Si–N_C(0)", "charge": 0, "series": ["Core-level shifts of B in 4H-SiC", "Core-level shifts of N in 4H-SiC", "Core-level shifts of the host's atoms around a guest on a site of Si next to N on a site of C in 4H-SiC"], "method": "Every value is calculated by DFT, and not measured, in the plane-wave PAW program VASP 6.6.1. The cell has 160 sites, on a lattice from r²SCAN in our DFT code, with one mean-value k-point, a cutoff of 410 eV and the PAW files B_GW, C, N and Si_GW. The start is the lowest state of this charge in an earlier search of many sites, shapes and spins, in r²SCAN and HSE06. Its relaxation is in the meta-GGA r²SCAN, as a closed shell. That state's bonds, charges and core levels are used to choose at most three atoms, within 5.5 Å of the defect. On that structure, r²SCAN, the screened hybrid HSE06 and the GGA PBEsol give each one's binding energy as the difference of two total energies (ΔSCF), without and with a whole core hole. Its electron leaves the cell, the valence electrons relax, and the atoms and the other core electrons are held. The hole has no spin, and there is no spin–orbit coupling. Such an energy holds a constant of the PAW file, so only its shift is given, from a reference in the same supercell. Our own code aligns each cell with the perfect one by its far atoms' core levels, and takes out the potential of a charged defect's images, as Kumagai and Oba's point charges (Phys. Rev. B 89, 195205) in the crystal's calculated static permittivity. Bader charges are from critic2, with the smooth valence density summed in the whole density's basins, so they can differ from all-electron ones. The warm-ups start from neutral atoms' density, which in a charged cell draws a harmless warning from VASP's mixer (BRMIX).", "definitions": "A positive shift is to a higher binding energy. It's that between two peaks of one sample, with one Fermi level, in the limit of few defects. A defect that moves the Fermi level also moves all the peaks together, which isn't counted. A charged defect's own potential is counted, with no screening by free carriers or by a nearby defect of the other sign. The initial-state part is from the Kohn–Sham core level in the ground state, and the screening part is the rest, which is negative where the electrons screen the hole better than at the reference. The final state is the one that an SCF with a closed shell reached, and there are no satellites, widths or intensities. Few atoms lie beside a dilute defect, so a shift doesn't show that its peak could be seen. A small v is a vacancy.", "lab_check": "This method missed its lab check, whose mark was a mean miss of 25%. On 36 shifts of a host's atom with one or two known bonds changed, r²SCAN's mean miss was 0.63 eV, or 56% of the measured shifts' mean size (59% in HSE06 and 52% in PBEsol). Of the 34 that were measured at 0.3 eV or more, it gave 33 the right sign and 1 almost no shift, but it gave the smaller shift of Si–H in silicon the wrong sign. All are lines of O, C, Si, Ge or As, so no metal's line was checked, and none was measured at a lone defect in a bulk crystal. They are of the same bond at a surface, at an interface or in a film, where its strain, screening and charge differ. Our shift was too large in 13 of the 14 where our defect was charged (mostly O–H), and too small in 15 of the 22 where it was neutral. On 6 shifts between two forms of a guest, mostly in heavily doped or implanted samples, r²SCAN's mean miss was 2.55 eV (89%), with every sign right. Most of that miss is from two shifts in SiO₂ between forms of opposite charge, which it made about 2.5 times too large.", "known_error": "In our tests in r²SCAN, a cell about twice as large moved 35 shifts at 16 charged defects by a mean 0.02 eV (1.5% of their mean size) and at most 0.08, and 12 shifts at 6 neutral ones by a mean 0.04 eV (6%) and at most 0.15, at a deep defect in silicon. A cutoff of 600 eV with harder PAW files for the light elements moved 20 shifts by a mean 0.01 eV (0.7%). Like atoms' core levels in the perfect cells differ by up to 0.04 eV, and mostly by under 0.01, so a shift of under 0.1 eV means little. Searching 61 defects again, with three times the random moves, found a lower state at 7 of their 183 stable charges (4%).", "notes": ["In our test on one pair of gas molecules, the frozen core of this PAW file for B made the B 1s shift 7% larger than all-electron ΔSCF's in PySCF.", "In our tests on a few gas molecules, the frozen core of this PAW file for Si made Si 2p shifts about 10% larger than all-electron ΔSCF's in PySCF with bonds to F or Cl, and about 20% with bonds to O."], "lines": [{"line": "B 1s", "atom": "B1", "which": "the defect's own B", "neighbours_in_r²SCAN": "3 C at 1.66 Å", "Bader_charge_in_r²SCAN_e": 1.79, "against": "the line of B_Si(-1) in the same crystal", "shift_eV": {"r²SCAN": 1.13, "HSE06": 1.23, "PBEsol": 1.01}, "agreement_between_methods": "The three methods agree on the sign. They span 0.22 eV, or 20% of their mean size.", "parts_in_r²SCAN_eV": {"initial_state": 1.0, "screening": 0.13}, "alignment_and_images_included_in_r²SCAN_eV": 0.34, "reference_sites_in_r²SCAN": [{"neighbours": "4 C at 1.77 to 1.78 Å", "Bader_charge_e": 1.7}]}, {"line": "N 1s", "atom": "N2", "which": "the defect's own N", "neighbours_in_r²SCAN": "3 Si at 1.80 Å", "Bader_charge_in_r²SCAN_e": -2.23, "against": "the line of N_C(+1) in the same crystal", "shift_eV": {"r²SCAN": -1.67, "HSE06": -1.69, "PBEsol": -1.56}, "agreement_between_methods": "The three methods agree on the sign. They span 0.13 eV, or 8% of their mean size.", "parts_in_r²SCAN_eV": {"initial_state": -1.73, "screening": 0.06}, "alignment_and_images_included_in_r²SCAN_eV": -0.41, "reference_sites_in_r²SCAN": [{"neighbours": "4 Si at 1.91 to 1.92 Å", "Bader_charge_e": -2.29}]}, {"line": "Si 2p", "atom": "Si8", "which": "the Si whose bonds the defect changes most, or one of several such, which is on or near a site of its own, 1.8 Å from the nearest part of the defect", "neighbours_in_r²SCAN": "1 N at 1.80 Å and 3 C at 1.88 Å", "Bader_charge_in_r²SCAN_e": 2.81, "against": "the line of Si on the same kind of site in the perfect crystal", "shift_eV": {"r²SCAN": 0.43, "HSE06": 0.43, "PBEsol": 0.4}, "shift_from_the_mean_line_of_all_its_sites_eV": {"r²SCAN": 0.41, "HSE06": 0.41, "PBEsol": 0.38}, "agreement_between_methods": "The three methods agree on the sign. They span 0.03 eV, or 7% of their mean size.", "parts_in_r²SCAN_eV": {"initial_state": 0.35, "screening": 0.08}, "alignment_and_images_included_in_r²SCAN_eV": -0.07, "reference_sites_in_r²SCAN": [{"is_this_atom's": true, "share": 0.5, "neighbours": "4 C at 1.88 to 1.89 Å", "Bader_charge_e": 2.74, "shift_from_the_mean_eV": -0.02}, {"share": 0.5, "neighbours": "4 C at 1.89 to 1.90 Å", "Bader_charge_e": 2.73, "shift_from_the_mean_eV": 0.02}]}], "structure_in_r²SCAN": {"shape": "One B lies 0.36 Å from a 4-fold site of Si, with 3 C at 1.66 Å. One N lies on a 4-fold site of C, with 3 Si at 1.80 Å. Those two atoms are 2.43 Å apart. The site of Si that holds B is of kind 2 of 2, which has 4 C at 1.89 to 1.90 Å in the perfect crystal. The site of C that holds N is of kind 1 of 2, which has 4 Si at 1.88 to 1.90 Å in the perfect crystal.", "largest_force_eV_per_Å": 0.02, "triplet_above_the_closed_shell_at_this_structure_and_k_point_eV": 3.01, "nearest_and_most_shifted_atoms": {"columns": "atom, x, y and z (Å from the defect's middle), Bader charge (e), and initial-state shift (eV; B 1s, C 1s, N 1s and Si 2p) from its own site in the perfect crystal, or for one of the defect's own atoms from its reference", "rows": ["B1 0.000 0.000 -1.215 +1.79 +1.00", "N2 0.000 0.000 1.215 -2.23 -1.73", "C3 -1.416 -0.817 -1.473 -2.62 +0.06", "C4 1.417 -0.820 -1.470 -2.62 +0.08", "C5 -0.002 1.638 -1.471 -2.62 +0.08", "Si6 -1.508 -0.870 1.682 +2.81 +0.34", "Si7 1.507 -0.872 1.681 +2.81 +0.35", "Si8 -0.001 1.742 1.681 +2.81 +0.35", "Si9 1.523 -0.879 -3.372 +2.73 -0.02", "Si10 -0.002 1.761 -3.373 +2.73 -0.02", "Si11 -1.524 -0.879 -3.375 +2.73 -0.02", "C12 1.535 -0.888 3.565 -2.74 -0.02", "C13 -0.002 1.777 3.565 -2.74 -0.02", "C14 -1.539 -0.886 3.567 -2.74 -0.02", "Si15 -3.017 0.011 -0.862 +2.71 -0.02", "Si16 1.518 2.609 -0.860 +2.71 -0.02", "C17 -3.039 0.004 1.040 -2.72 +0.08", "C18 -1.517 -2.634 1.041 -2.73 +0.08", "C19 -1.523 2.636 1.041 -2.72 +0.09", "C20 1.520 -2.638 1.042 -2.72 +0.09"]}, "references": {"B_Si(-1)": "One B lies on a 4-fold site of Si, with 4 C at 1.77 to 1.78 Å. The site of Si that holds B is of kind 2 of 2, which has 4 C at 1.89 to 1.90 Å in the perfect crystal.", "N_C(+1)": "One N lies on a 4-fold site of C, with 4 Si at 1.91 to 1.92 Å. The site of C that holds N is of kind 1 of 2, which has 4 Si at 1.88 to 1.90 Å in the perfect crystal."}, "primitive_cell_Å": ["3.0779 0.0000 0.0000", "-1.5390 2.6655 0.0000", "0.0000 0.0000 10.0772"], "supercell_matrix": [[0, 4, 0], [2, -1, -1], [-5, -2, 0]], "nearest_image_Å": 12.3}, "run_times": ["r²SCAN relaxation in VASP, with core levels and a triplet's single point, 3 runs (160 atoms): 277 to 364 s each on 16 vCPUs (AMD EPYC).", "r²SCAN relaxation of the perfect cell in VASP, with core levels and Bader charges (160 atoms): 369 s on 16 vCPUs (AMD EPYC).", "r²SCAN single point in VASP, and its Bader charges in critic2, 4 runs (160 atoms): 163 to 254 s each on 16 vCPUs (AMD EPYC).", "r²SCAN single points without a core hole and with each, in VASP, from a semilocal warm-up, 5 runs (160 atoms): 234 to 752 s each on 16 vCPUs (AMD EPYC, Intel Xeon).", "HSE06 single point without a core hole, in VASP, from a semilocal warm-up, 4 runs (160 atoms): 400 to 729 s each on 16 vCPUs (AMD EPYC).", "HSE06 single point with a core hole, in VASP, from a semilocal warm-up, 9 runs (160 atoms): 352 to 755 s each on 16 vCPUs (AMD EPYC).", "PBEsol single points without a core hole and with each, in VASP, from a semilocal warm-up, 5 runs (160 atoms): 180 to 249 s each on 16 vCPUs (AMD EPYC).", "PBEsol single point without a core hole, in VASP, from a semilocal warm-up (160 atoms): 72 s on 16 vCPUs (AMD EPYC)."]}